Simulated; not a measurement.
{"formula": "VRh", "space_group": "Cmmm", "property": "relaxed structure and formation energy", "method": {"name": "r²SCAN", "program": "dft", "known_error": "On magnetic metals in our tests, it missed measured formation enthalpies by 0.08 eV per atom and volumes by 2% on average. Its competing phases and elements may have used any of our builds. Put on one zero, their energies agreed within 0.13 meV per atom in nine of ten, but about one magnetic run in fifty ended in another state."}, "notes": ["A learned potential took the relaxation's first steps, and DFT finished it. No distortion of lower symmetry was looked for, except any that an order of spins or orbitals brings, so the crystal may be unstable against one.", "The hull is built from a list of measured and predicted phases of these elements, in the same method. Most of those were relaxed by a learned potential and then loosely by DFT, which in a few left the potential's cell as it was.", "In our tests the cohesive energies of 22 transition metals missed by 0.4 eV per atom on average, and a compound carries its elements' errors in proportion.", "The states at the Fermi level are averaged over about 0.1 eV.", "A label such as V1 counts that element's sites, in the structure's order.", "A crystal with this formula and space group has been made, but this one began from another, predicted structure, and needn't have the same arrangement of atoms.", "The formation energy is relative to bcc V and fcc Rh."], "caution": "Some of these results are doubtful; see the notes after them.", "structure": {"cell": {"a": 6.927, "b": 11.267, "c": 2.781}, "sites": [["V", "2a", 0, 0, 0], ["V", "2b", 0.5, 0, 0], ["V", "4i", 0, 0.2213, 0], ["Rh", "8q", 0.2225, 0.3712, 0.5]], "relaxed_in": "r²SCAN", "before_relaxation": {"source": "a guess, made by putting other elements into another crystal's structure, and relaxing or resizing it with learned potentials", "space_group": "Cmmm", "cell": {"a": 7, "b": 11.17, "c": 2.762}, "sites": [["V", "2a", 0, 0, 0], ["V", "2b", 0.5, 0, 0], ["V", "4i", 0, 0.2201, 0], ["Rh", "8q", 0.2211, 0.3711, 0.5]]}}, "values": {"formation_energy_eV_per_atom": -0.423, "energy_above_hull_meV_per_atom": 19, "cohesive_energy_eV_per_atom": 5.48, "band_gap_eV": 0.0, "states_at_fermi_level_per_eV_per_atom": 0.5, "unenhanced_sommerfeld_coefficient_mJ_per_K2_per_mol_of_atoms": 1.18, "density_g_per_cm3": 9.41, "volume_Å3_per_atom": 13.57, "magnetic_order": "antiferromagnetic", "kind_of_order_is_decided_in_this_method": true, "net_moment_μB_per_formula_unit": 0.0, "dimensions_of_bonding": 3, "is_polar": false, "nearest_neighbours_Å": {"V–V": 2.49, "V–Rh": 2.53}, "neighbours": {"V1": "4 V (2 at 2.49 and 2 at 2.78 Å) and 8 Rh at 2.78 Å [cuboctahedron]", "V2": "8 Rh at 2.53 Å and 4 V (2 at 2.78 and 2 at 3.14 Å)", "V3": "4 V (1 at 2.49, 2 at 2.78 and 1 at 3.14 Å) and 8 Rh (4 at 2.59 and 4 at 2.68 Å)", "Rh": "8 V at 2.53 to 2.78 Å and 5 Rh at 2.76 to 3.08 Å"}, "lowest_mixture_of_other_formulas": [{"formula": "VRh2", "space_group": "Pnma", "share_of_atoms": 0.6, "formation_energy_eV_per_atom": -0.422, "structure_is_by_analogy": true}, {"formula": "V3Rh", "space_group": "Pm-3n", "share_of_atoms": 0.4, "formation_energy_eV_per_atom": -0.365, "structure_is_from": "the Materials Project"}], "energy_above_that_mixture_meV_per_atom": -24}, "measured": ["Measured on VRh (P4/mmm): volume 13.58 Å³/atom (diffraction)."], "notes_on_the_results": {"notes": ["The crystal lies 19 meV per atom above another structure of this formula, one from the Materials Project in space group Cmmm too but with its atoms arranged differently. That structure has a formation energy of −0.442 eV per atom and 13.4 Å³ per atom, and is listed with 4 atoms in its primitive cell. On its own mesh of k-points, that structure's gap is zero in r²SCAN.", "The relaxed crystal is itself among the listed phases.", "DFT often gives a metal weak moments that the real one lacks, so this one's may not be real."]}, "run_times": {"relaxation_and_ground_state": ["The learned potential PET-OMat, first guess at the structure, which DFT may not use (8 atoms): 16 s on 4 vCPUs (AMD EPYC).", "r²SCAN single point, 11 runs (8 atoms): from 15 s (80 k-points, spin-polarised) to 67 s (420 k-points, spin-polarised, light settings) on 4 vCPUs (Intel Xeon), summing to 7.0 min.", "r²SCAN single point, 7 runs (spin-polarised): from 15 s (16 atoms, 210 k-points, light settings) to 38 s (16 atoms, 390 k-points) on 16 vCPUs, summing to 2.7 min.", "r²SCAN relaxation, 5 runs (spin-polarised): from 26 s (8 atoms, 352 k-points, 7 steps) to 79 s (8 atoms, 336 k-points, 12 steps) on 16 vCPUs (Intel Xeon), summing to 4.0 min.", "r²SCAN single point, 6 runs (16 atoms, spin-polarised, light settings): from 40 s (216 k-points) to 2.1 min (240 k-points) on 16 vCPUs, summing to 7.5 min.", "r²SCAN single point with band energies (16 atoms, 390 k-points, bands at 197 k-points, spin-polarised): 64 s on 16 vCPUs (Intel Xeon).", "Together these used 4.6 vCPU-hours."]}}